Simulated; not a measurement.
{"step": "Al(acac)(CH3)* → Al(CH3)* + acac*", "abbreviations": {"acac": "acetylacetonate, C5H7O2"}, "face": "Al₃Sc(111)", "about": "Part of a network of reactions for the thermal atomic layer deposition of Al3Sc on itself. The slab was cut from the crystal at rev-vdW-DF2's lattice (a = 4.094 Å), and is 7.3 Å thick, with its lowest 50% of atoms held and Al and Sc outermost. In rev-vdW-DF2 it had the lowest surface energy of 9 endings of 5 low-index faces that aren't polar, each in its smallest cell, at chemical potentials midway between those of the film's equilibria with its two neighbouring solids. In rev-vdW-DF2's tests of this slab with Cl, CO and an adatom, a finer k-mesh than the energies' moved an energy of adsorption by up to 0.03 eV (2.3%), a wider cell (where the site was the same) by 0.04 eV (2.8%), and more held layers by 0.11 eV (7.6%), where the percentages are of those energies' mean size.", "method": "Plane-wave PAW DFT in our DFT code. rev-vdW-DF2 made the structures and vibrations, from starts that learned potentials proposed, and r²SCAN+rVV10, optB88-vdW and RPBE are single points on those structures. optB88-vdW is close kin to rev-vdW-DF2, so their agreement shows little, and RPBE has no dispersion, so it binds large fragments too weakly. A star marks what is adsorbed. Each fragment is alone in its cell on a clean face, where a film that grows is crowded and rough. Energies are electronic, with no zero-point energy unless they say so. The slab is Al48Sc16, with its lowest 32 atoms held, in a cell of 1.16 nm² by 25 Å, with a dipole correction. Its k-mesh is 2×2 shifted for structures and 3×3 shifted for energies, which are extrapolated from a Gaussian smearing of 0.2 eV. Each energy had a search for lower electronic states. rev-vdW-DF2's also tested for a magnet, and the other methods have spin only where it found one. Wavenumbers are with the slab held still, so by the reduced mass the stretch of a bond to one of its atoms is too low, by up to about half where that atom is much the lighter. Reactants and products are each at their lowest found, and apart, from runs that aren't among those timed here. Atoms count as bonded within 1.22 times the sum of their covalent radii plus 0.1 Å, and hollows of different stacking aren't told apart.", "search": "The learned potential PET-MAD began 32 scans, and refined the lowest, which it also tried at 24 other places. Another learned potential climbed from 32 copies of the lowest tops. DFT tried 1 of the lowest paths, and a lower one may exist. Moves between sites and conformers are taken to be faster than the step. One calculator jumped between all these structures, which is the likely cause of any warning on its trajectory's energy.", "known_errors": ["Against 15 barriers of small molecules on Ru, Rh, Ir and NiAl, derived from measurements (three are those of functionals that match molecular beams, one of them RPBE), the mean absolute error was 0.41 eV (46% of the mean size) in rev-vdW-DF2, 0.50 (55%) in r²SCAN+rVV10, 0.35 (39%) in optB88-vdW and 0.16 (18%) in RPBE. On average rev-vdW-DF2 put the 7 from the gas 0.56 eV (77%) too low, the 5 splittings on the surface 0.29 eV (31%) too low and the 3 recombinations 0.28 eV (22%) too high. In rev-vdW-DF2, 29 differences between them of over 0.2 eV (0.87 on average) were 58% off, and 86% had the right sign. So rev-vdW-DF2 missed our pass mark (0.2 eV and 25%, with differences under 50% off and 85% right in sign). RPBE met it. Trends between faces are barely tested. No measured case had a halogen, a precursor or a large ligand, or was on Mo or a silicide.", "In all 26 whole reactions that were checked against tabulated enthalpies (of metal halides, carbonyls and RuO₄), all four methods put the way from the gaseous precursor to the film too far uphill, by a mean 1.6 to 1.9 eV a molecule (47% to 57% of the mean size). Their spread doesn't show this error, and how it's shared among the steps is unknown.", "A random 162 steps were searched again on PET-MAD alone, about three times as hard and from another seed. In rev-vdW-DF2 its top was over 0.1 eV lower (about 14% of a typical barrier) in 24, and that much higher in 11. Only 10 of the lower ones were converged saddles that lead to the products, and those were at most 0.5 eV lower.", "As a test of the program alone, VASP made r²SCAN+rVV10 single points on the same structures for 1099 steps of smaller fragments without spin. Its barriers differed from our DFT code's by a mean 0.004 eV (0.6% of their mean size), and by at most 0.03."], "outcome": "The top is a saddle that was converged on DFT's forces, with a negative curvature along its mode. DFT relaxations from its two sides gave the structures before and after it. Those could stop at 0.05 eV/Å, so either may be a shelf and no true minimum. It's the highest point of a path of several stages, not all of which DFT followed. The reactants are still whole on both sides of this saddle, so it only changes how they're bound. A further search went on from there towards the products, and its top lies 0.02 eV lower in rev-vdW-DF2.", "top_above_the_reactants_eV": {"rev-vdW-DF2": 0.47, "r²SCAN+rVV10": 0.49, "optB88-vdW": 0.51, "RPBE": 0.54, "range": "0.07 eV, 14% of their mean size (0.04 eV without RPBE)"}, "reaction_energy_eV": {"rev-vdW-DF2": 0.13, "r²SCAN+rVV10": 0.09, "optB88-vdW": 0.2, "RPBE": -0.18, "range": "0.38 eV, 253% of their mean size (0.11 eV without RPBE)", "signs": "differ, but only by RPBE's"}, "rates": {"about": "By transition-state theory, at kT/h over the highest in free energy of the top and the two sides, with no tunnelling, diffusion or count of equivalent paths. Where two fragments meet, a constant is per site, and is to be multiplied by both coverages. The adsorbate's atoms vibrate harmonically on a rigid slab, with imaginary modes and those under 50 cm⁻¹ raised to that, which understates the entropy of what is loosely bound.", "°C": [200, 300, 400], "forward": {"rev-vdW-DF2_zero_point_change_to_the_top_eV": 0.0, "rev-vdW-DF2_prefactor_over_the_top_at_300_°C_per_s": "2.9e+12", "log10_rate_constant_per_s": {"rev-vdW-DF2": [7.5, 8.3, 9.0], "r²SCAN+rVV10": [7.3, 8.2, 8.8], "optB88-vdW": [7.0, 8.0, 8.6], "RPBE": [6.7, 7.7, 8.4], "range": [0.8, 0.6, 0.6], "range_without_RPBE": [0.5, 0.3, 0.4]}}, "backward": {"rev-vdW-DF2_zero_point_change_to_the_top_eV": -0.02, "rev-vdW-DF2_prefactor_over_the_top_at_300_°C_per_s": "1.2e+11", "log10_rate_constant_per_s": {"rev-vdW-DF2": [7.7, 8.2, 8.6], "r²SCAN+rVV10": [7.0, 7.7, 8.2], "optB88-vdW": [8.0, 8.5, 8.9], "RPBE": [3.6, 4.9, 5.8], "range": [4.4, 3.6, 3.1], "range_without_RPBE": [1.0, 0.8, 0.7]}}}, "in_rev-vdW-DF2": {"apart": {"Al(acac)(CH3)*": "Al to 2 Al and 1 Sc; O to 1 Sc; O to 2 Al and 1 Sc", "Al(CH3)*": "Al to 3 Al", "acac*": "O to 1 Al and 1 Sc (×2)"}, "along_the_path": {"before": {"eV_against_the_top_on_the_structures_mesh": -0.47, "parting_Al1–O11_Å": 1.89, "bonded": "Al to 2 Al and 1 Sc; O to 1 Sc; O to 2 Al and 1 Sc"}, "top": {"eV_against_the_top_on_the_structures_mesh": 0.0, "parting_Al1–O11_Å": 1.82, "bonded": "Al to 2 Al and 1 Sc; O to 1 Sc; C to 1 Al; O to 2 Al and 1 Sc"}, "after": {"eV_against_the_top_on_the_structures_mesh": -0.38, "parting_Al1–O11_Å": 1.84, "bonded": "Al to 2 Al and 1 Sc; O to 1 Sc; C to 1 Al; O to 1 Al and 1 Sc"}}, "at_the_top": {"bonds_to_the_slab_Å": {"Al1–Al(s)": [2.55, 2.85], "Al1–Sc(s)": [2.91], "O11–Sc(s)": [2.24], "C14–Al(s)": [2.17], "O19–Al(s)": [1.88, 2.37], "O19–Sc(s)": [2.14]}, "own_bonds_Å": {"Al1–C2": 1.96, "C6–C10": 1.49, "Al1–O11": 1.82, "C10–O11": 1.38, "C10–C12": 1.36, "C12–C14": 1.49, "C14–C15": 1.52, "C14–O19": 1.5}, "bader_charge_e": -1.98, "bader_charges_e": {"Al1": 1.15, "C2": -0.71, "C6": 0.03, "C10": 0.45, "O11": -1.38, "C12": -0.07, "C14": -0.19, "C15": 0.01, "O19": -1.36}, "work_function_eV": {"clean": 4.43, "with_it": 3.78}, "d_band_centre_of_the_bonded_atoms_when_clean_eV": 1.95, "largest_move_of_a_slab_atom_Å": 0.2, "wavenumbers_cm-1": "122i 73 75 83 105 126 136 162 167 190 202 218 239 249 277 298 352 413 469 503 534 567 602 638 658 662 724 777 885 914 985 1004 1013 1040 1148 1156 1169 1263 1347 1356 1397 1400 1405 1417 1424 1429 1591 2890 2922 2931 2944 2971 3006 3010 3023 3035 3038", "structure_Å": "Al1 0.00 0.00 2.07; C2 -0.65 0.54 3.84; H3 -1.66 0.10 3.97; H4 -0.01 0.17 4.65; H5 -0.75 1.63 3.93; C6 2.57 -2.82 3.37; H7 3.62 -2.84 3.69; H8 2.37 -3.69 2.73; H9 1.92 -2.92 4.26; C10 2.24 -1.56 2.65; O11 0.98 -1.54 2.09; C12 3.06 -0.48 2.55; H13 4.05 -0.55 3.02; C14 2.65 0.83 1.98; C15 2.41 1.88 3.06; H16 1.69 1.54 3.81; H17 2.04 2.82 2.63; H18 3.37 2.09 3.58; O19 3.76 1.43 1.16; Sc(s) 0.55 -1.89 -0.07; Al(s) 1.80 0.75 -0.01; Al(s) -1.01 0.65 -0.18; Sc(s) 3.47 3.14 -0.10; Al(s) 4.98 0.58 0.01"}}, "run_times": ["a search for a fragment's poses with the learned potential PET-MAD (83 atoms): 647 s on 16 vCPUs (AMD EPYC).", "a search for a step's saddles with the learned potential PET-MAD, 2 runs (83 atoms): 590 to 2,386 s each on 16 vCPUs (Intel Xeon).", "rev-vdW-DF2 search for a saddle and its ends in our DFT code, with the learned potential PET-MAD choosing the steps, 2 runs (83 atoms): 396 to 465 s each on 16 vCPUs (AMD EPYC).", "rev-vdW-DF2 relaxation of a slab in our DFT code (64 atoms): 17 s on 16 vCPUs (AMD EPYC).", "rev-vdW-DF2 single point on a slab in our DFT code, with a search for lower electronic states, 3 runs (64 to 83 atoms): 14 to 342 s each on 16 vCPUs (AMD EPYC, Intel Xeon).", "r²SCAN+rVV10 single point on a slab in our DFT code, with a search for lower electronic states, 2 runs (64 to 83 atoms): 59 to 106 s each on 16 vCPUs (AMD EPYC).", "optB88-vdW single point on a slab in our DFT code, with a search for lower electronic states, 2 runs (64 to 83 atoms): 23 to 36 s each on 16 vCPUs (AMD EPYC, Intel Xeon).", "RPBE single point on a slab in our DFT code, with a search for lower electronic states, 2 runs (64 to 83 atoms): 12 to 47 s each on 16 vCPUs (AMD EPYC, Intel Xeon).", "searches for saddles and their ends with a learned potential, and not DFT (83 atoms): 17 s on one shared H100.", "rev-vdW-DF2 force constants of an adsorbate by finite differences in our DFT code, 4 runs (83 atoms): 219 to 741 s each on 16 vCPUs (AMD EPYC, Intel Xeon)."]}